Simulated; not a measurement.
{"material": "MgB₂ on α-Ga₂O₃(0001)", "family": "contacts to zinc oxide and gallium oxide", "design": {"semiconductor": "alpha-Ga2O3", "face": "(0001)", "contact": "MgB2"}, "name": "MgB₂ on α-Ga₂O₃(0001)", "semiconductor": "alpha-Ga2O3", "semiconductor_face": "(0001)", "contact": "MgB2", "contact_structure": "relaxed from COD 1000026", "contact_space_group": "P6/mmm", "spin": "none, so any magnetic order is left out", "terminating_element": null, "segregated_element": null, "method": "Periodic cells of alternating semiconductor and contact, each with two interfaces and its own orientation of the contact, which takes the strain. The learned potential PET-MAD chose each cell's endings and arrangement. Our DFT code then relaxed all but the semiconductor's middle in r²SCAN (PAW, 480 eV). A barrier joins r²SCAN's Fermi level to the bulk's HSE06 band edges through the electrostatic potential in that middle, with spin–orbit coupling in the valence edge. It and the interface energy are means of the cell's two interfaces. The interface energy is against the bulk semiconductor and the strained contact, whose strain energy is the learned potential's, at the chemical potentials given, which are in the middle of any range that is left free, and against the pure element for any added atoms. That with no reservoir has each cell at the potentials that favour it least, of those that the two crystals allow. A relaxation has settled once its forces are under 0.12 eV/Å and the next step promises under 0.03 eV, or once they are under 0.35 eV/Å and two steps have gained under 0.03 eV.", "check_against_measurements": {"summary": "This method failed its comparison with measurements on such contacts. Against published electron barriers of 28 contacts on ZnO and β-Ga₂O₃, it was 0.57 eV off (root mean square), and 0.28 eV too low on average. The difference between two contacts was 0.75 eV off, which is worse than the 0.25 eV of predicting none, as it makes barriers vary with the metal far more than measured ones do. Compounds and interface energies are unchecked. That comparison came before the search was made to favour stoichiometric faces, and a rerun of most of its cases was still worse than predicting none. The calculated gaps of ZnO and β-Ga₂O₃ are only 2.50 and 4.19 eV, against a measured 3.35 (as quoted in Allen's thesis, University of Canterbury, 2008) and 4.88 (as quoted by Mock et al., Physical Review B 96, 245205, 2017), so hole barriers are probably too low. So these values are this method's, and aren't known to be a real contact's.", "properties": {}}, "notes": ["every interface is clean and at 0 K; the search lets the outer 3 to 4 Å of each crystal mix, which for a reactive metal can take up most or all of the contact, as that may be only 11 Å thick", "the search is short and can miss the lowest arrangement, and the barriers have no image lowering or band bending", "the k-mesh is shifted to leave out the zone's centre, so states at a band's very edge aren't sampled; a negative barrier means that the Fermi level lies in the band, and its size is rough", "VASP supplied the band edges' small steps from the k-mesh to the true extrema, and the spin–orbit shift", "in choosing the cells, any more or less O than a stoichiometric face has was priced at whichever end of the semiconductor's range of chemical potentials favours it least"], "caution": "Some of these results are doubtful; see the notes after them.", "electron_barrier_eV": -0.25, "hole_barrier_eV": 4.88, "hse06_band_gap_eV": 4.62, "interface_energy_J_per_m2": -2.89, "interface_energy_with_no_reservoir_J_per_m2": -0.31, "values_are": "means over the cells", "cells_without_a_result": 0, "barrier_standard_error_eV": 0.27, "barrier_standard_error_is": "from the difference between a cell's two interfaces", "chemical_potentials_against_the_elements_eV": {"Ga": -2.59, "O": -1.72, "Mg": -0.27, "B": -0.14}, "cells": [{"contact_face": "(0001)", "contact_strains_percent": [6.3, 6.3], "area_angstrom2": 64.5, "formula": "B56Ga54Mg39O90", "electron_barrier_eV": -0.52, "hole_barrier_eV": 5.15, "interface_energy_J_per_m2": -3.49, "rough_electron_barriers_at_the_semiconductors_upper_and_lower_faces_from_the_field_in_its_middle_eV": [-0.65, -0.39], "depth_of_the_deepest_atom_whose_bonding_differs_from_the_bulks_angstrom": 3.6, "k_mesh": [4, 4, 1], "largest_force_eV_per_angstrom": 0.07, "relaxation_settled": true, "thickest_mixed_layer_angstrom": 0.9, "contact_atoms": 95, "contact_atoms_over_3.6_angstrom_from_the_semiconductors": 53, "structure_from_the_learned_potential": {"lattice_angstrom": [[0.0, 8.633, 0.0], [-7.476, -4.317, 0.0], [2.488, 1.346, 37.349]], "species": ["B", "B", "B", "B", "B", "B", "B", "B", "B", "B", "B", "B", "B", "B", "Mg", "Mg", "Mg", "Mg", "Mg", "Mg", "Mg", "O", "O", "O", "O", "O", "O", "O", "O", "O", "Mg", "Mg", "Ga", "Ga", "Ga", "Ga", "Ga", "Ga", "O", "O", "O", "O", "O", "O", "O", "O", "O", "Ga", "Ga", "Ga", "Ga", "Ga", "Ga", "O", "O", "O", "O", "O", "O", "O", "O", "O", "Ga", "Ga", "Ga", "Ga", "Ga", "Ga", "O", "O", "O", "O", "O", "O", "O", "O", "O", "Ga", "Ga", "Ga", "Ga", "Ga", "Ga", "O", "O", "O", "O", "O", "O", "O", "O", "O", "Ga", "Ga", "Ga", "Ga", "Ga", "Ga", "O", "O", "O", "O", "O", "O", "O", "O", "O", "Ga", "Ga", "Ga", "Ga", "Ga", "Ga", "O", "O", "O", "O", "O", "O", "O", "O", "O", "Ga", "Ga", "Ga", "Ga", "Ga", "Ga", "O", "O", "O", "O", "O", "O", "O", "O", "O", "Ga", "Ga", "Ga", "Ga", "Ga", "Ga", "O", "O", "O", "O", "O", "O", "O", "O", "O", "Ga", "Ga", "Ga", "Ga", "Ga", "Ga", "Mg", "Mg", "O", "O", "O", "O", "O", "O", "O", "O", "O", "Mg", "Mg", "Mg", "Mg", "Mg", "Mg", "Mg", "B", "B", "B", "B", "B", "B", "B", "B", "B", "B", "B", "B", "B", "B", "Mg", "Mg", "Mg", "Mg", "Mg", "Mg", "Mg", "B", "B", "B", "B", "B", "B", "B", "B", "B", "B", "B", "B", "B", "B", "Mg", "Mg", "Mg", "Mg", "Mg", "Mg", "Mg", "B", "B", "B", "B", "B", "B", "B", "B", "B", "B", "B", "B", "B", "B", "Mg", "Mg", "Mg", "Mg", "Mg", "Mg", "Mg"], "cartesian_positions_angstrom": [[-6.771, -0.529, -14.646], [-3.603, -1.127, -14.643], [-4.662, 1.916, -14.64], [-7.152, -2.398, -14.622], [-1.786, -0.522, -14.617], [-6.106, 3.186, -14.612], [-3.972, 5.633, -14.602], [-2.848, 2.534, -14.6], [-5.009, 0.085, -14.605], [-0.738, 5.056, -14.594], [-5.744, 5.006, -14.592], [-1.427, 1.317, -14.59], [-0.394, 6.894, -14.575], [-2.512, 4.414, -14.567], [-4.319, 3.672, -13.11], [-0.954, 3.22, -13.062], [-2.311, 6.369, -13.019], [-3.165, 0.648, -12.97], [-6.392, 1.368, -12.962], [-5.462, -1.795, -12.952], [-0.01, 0.02, -12.323], [-1.84, -0.039, -11.444], [-6.602, -2.706, -11.431], [-6.77, 0.011, -11.447], [-6.542, 2.77, -11.426], [-4.094, -1.548, -11.437], [-4.098, 1.546, -11.403], [-4.259, 4.252, -11.284], [-1.555, 2.826, -11.281], [-1.675, 5.88, -11.273], [-4.988, -0.003, -10.586], [-2.499, 4.316, -10.513], [-5.027, 5.722, -10.392], [-0.012, 5.808, -10.387], [-2.445, 1.421, -10.383], [-5.028, 2.889, -10.13], [-7.471, -1.483, -10.12], [-2.458, -1.407, -10.104], [-5.74, -1.438, -9.162], [-5.86, 1.376, -9.155], [-3.354, 0.065, -9.148], [-0.832, 4.404, -9.097], [-3.398, 5.71, -9.095], [-3.244, 2.838, -9.093], [-5.746, 4.446, -9.038], [-0.974, 1.432, -9.04], [-0.756, 7.073, -9.034], [-7.474, 4.318, -8.196], [-4.986, 0.001, -7.992], [-2.491, 4.316, -7.972], [-4.985, 5.711, -7.594], [-0.033, 5.78, -7.592], [-2.454, 1.458, -7.591], [-6.721, -2.988, -6.803], [-6.702, 3.001, -6.802], [-1.526, -0.01, -6.8], [-4.237, -1.348, -6.782], [-6.524, 0.026, -6.779], [-4.191, 1.321, -6.779], [-1.733, 2.999, -6.733], [-1.728, 5.631, -6.735], [-4.01, 4.319, -6.732], [0.01, 2.871, -5.907], [-2.492, -1.428, -5.909], [-4.993, 2.873, -5.907], [-4.984, -0.0, -5.233], [-7.477, -4.318, -5.324], [-2.492, 4.316, -5.211], [-3.241, -0.125, -4.522], [-0.761, 1.565, -4.526], [-3.478, 2.864, -4.505], [-5.74, 4.193, -4.526], [-3.256, 5.898, -4.506], [-5.963, -1.447, -4.521], [-0.74, 4.187, -4.506], [-5.748, 1.571, -4.521], [-0.975, 7.19, -4.526], [-2.492, 1.439, -3.657], [-4.984, -2.878, -3.657], [0.0, 5.755, -3.657], [0.0, 2.878, -3.064], [-2.492, -1.439, -3.064], [-4.984, 2.878, -3.064], [-6.72, 0.128, -2.24], [-1.736, 2.75, -2.24], [-6.498, -2.878, -2.24], [-1.736, 0.128, -2.24], [-4.228, -1.567, -2.24], [-1.513, 5.755, -2.24], [-4.228, 4.445, -2.24], [-6.72, 2.75, -2.24], [-4.005, 1.439, -2.24], [-4.984, 0.0, -1.417], [-7.476, -4.316, -1.417], [-2.492, 4.316, -1.417], [-2.492, 1.439, -0.823], [-4.984, 5.755, -0.823], [-7.476, 1.439, -0.823], [-0.757, 1.311, 0.0], [-5.741, -1.311, 0.0], [-0.979, 4.316, 0.0], [-3.249, 5.627, 0.0], [-0.757, 7.322, 0.0], [-3.471, 0.0, 0.0], [-5.741, 1.311, 0.0], [-3.249, 3.006, 0.0], [-5.963, 4.316, 0.0], [0.0, 2.878, 0.823], [-2.492, -1.439, 0.823], [-4.984, 2.878, 0.823], [-4.984, 0.0, 1.417], [-7.476, -4.316, 1.417], [-2.492, 4.316, 1.417], [-4.228, 1.567, 2.24], [-6.72, -0.128, 2.24], [-4.005, -1.439, 2.24], [-6.72, -2.75, 2.24], [-1.736, -0.128, 2.24], [-6.498, 2.878, 2.24], [-1.736, 5.884, 2.24], [-4.228, 4.188, 2.24], [-1.513, 2.878, 2.24], [-2.492, 1.439, 3.064], [-4.984, -2.878, 3.064], [0.0, 5.755, 3.064], [0.0, 2.878, 3.657], [-2.492, -1.439, 3.657], [-4.984, 2.878, 3.657], [-5.76, -1.561, 4.548], [-3.254, 0.126, 4.507], [-5.938, 1.412, 4.543], [-0.745, 7.1, 4.541], [-5.735, 4.427, 4.547], [-0.972, 1.435, 4.508], [-3.247, 2.756, 4.507], [-0.791, 4.438, 4.542], [-3.456, 5.77, 4.548], [-4.956, -0.029, 5.364], [-7.462, -4.278, 5.362], [-2.531, 4.309, 5.362], [-2.491, 1.439, 5.769], [-4.983, -2.875, 5.948], [-0.0, 5.755, 5.773], [-4.01, 4.323, 6.793], [-6.711, -3.004, 6.797], [-4.23, -1.315, 6.796], [-1.587, 0.048, 6.865], [-1.738, 2.922, 6.866], [-4.15, 1.351, 6.867], [-6.717, 2.887, 6.906], [-1.63, 5.687, 6.912], [-6.603, 0.062, 6.914], [-4.996, 2.921, 7.887], [-7.434, -1.45, 7.894], [-2.52, 7.163, 7.9], [-7.433, -4.277, 8.153], [-2.547, 4.333, 8.155], [-4.971, -0.057, 8.158], [-2.492, 1.436, 8.304], [-7.476, 1.437, 8.355], [-3.438, 2.933, 9.047], [-0.725, 1.511, 9.049], [-3.314, -0.127, 9.054], [-0.887, 7.301, 9.169], [-5.934, -1.317, 9.193], [-3.167, 5.794, 9.192], [-5.864, 4.15, 9.201], [-0.898, 4.216, 9.191], [-5.693, 1.434, 9.187], [-4.995, -2.876, 10.106], [-6.113, 0.131, 10.73], [-1.862, 5.203, 10.734], [-7.085, 3.321, 10.738], [-4.099, 2.631, 10.83], [-0.726, 2.191, 10.85], [-2.807, -0.48, 10.874], [-2.535, 1.454, 12.336], [-3.625, 4.538, 12.347], [-0.038, 5.765, 12.366], [-6.785, -3.468, 12.354], [-4.667, -1.046, 12.356], [-2.201, 3.318, 12.362], [-1.078, 0.223, 12.365], [-4.323, 0.804, 12.367], [-3.27, 6.367, 12.381], [-5.378, 3.94, 12.383], [-6.429, -1.65, 12.385], [-1.45, 6.982, 12.404], [-5.759, 2.06, 12.407], [-0.387, 3.934, 12.407], [-5.025, -2.87, 14.086], [-6.088, 0.208, 14.104], [-0.753, 2.065, 14.094], [-2.888, -0.405, 14.094], [-7.159, 3.306, 14.103], [-1.83, 5.144, 14.101], [-3.959, 2.681, 14.092], [-3.6, 4.528, 15.823], [-4.666, -1.023, 15.824], [-6.802, -3.487, 15.824], [-1.461, 6.994, 15.821], [-5.736, 2.06, 15.822], [-0.395, 3.913, 15.822], [-2.531, 1.445, 15.816], [-5.379, 3.912, 15.823], [-6.446, -1.64, 15.824], [-1.107, 0.212, 15.819], [-3.244, 6.378, 15.823], [-0.039, 5.761, 15.824], [-2.175, 3.294, 15.819], [-4.31, 0.828, 15.819], [-5.023, -2.874, 17.563], [-6.093, 0.21, 17.565], [-0.752, 2.058, 17.561], [-2.887, -0.407, 17.56], [-7.16, 3.291, 17.565], [-1.818, 5.143, 17.564], [-3.954, 2.676, 17.561], [-3.596, 4.524, 19.293], [-4.664, -1.028, 19.292], [-6.799, -3.493, 19.293], [-1.46, 6.989, 19.296], [-5.732, 2.057, 19.297], [-0.391, 3.907, 19.297], [-2.528, 1.44, 19.292], [-5.377, 3.907, 19.293], [-6.442, -1.643, 19.292], [-1.105, 0.207, 19.294], [-3.241, 6.372, 19.292], [-0.036, 5.756, 19.301], [-2.171, 3.288, 19.295], [-4.307, 0.824, 19.294], [-5.02, -2.882, 21.041], [-6.086, 0.207, 21.031], [-0.738, 2.057, 21.021], [-2.886, -0.421, 21.02], [-7.158, 3.289, 21.034], [-1.816, 5.136, 21.031], [-3.96, 2.678, 21.024]]}, "structure_relaxed_in_r2scan": {"lattice_angstrom": [[0.0, 8.633, 0.0], [-7.476, -4.317, 0.0], [2.477, 1.381, 37.349]], "species": ["B", "B", "B", "B", "B", "B", "B", "B", "B", "B", "B", "B", "B", "B", "Mg", "Mg", "Mg", "Mg", "Mg", "Mg", "Mg", "O", "O", "O", "O", "O", "O", "O", "O", "O", "Mg", "Mg", "Ga", "Ga", "Ga", "Ga", "Ga", "Ga", "O", "O", "O", "O", "O", "O", "O", "O", "O", "Ga", "Ga", "Ga", "Ga", "Ga", "Ga", "O", "O", "O", "O", "O", "O", "O", "O", "O", "Ga", "Ga", "Ga", "Ga", "Ga", "Ga", "O", "O", "O", "O", "O", "O", "O", "O", "O", "Ga", "Ga", "Ga", "Ga", "Ga", "Ga", "O", "O", "O", "O", "O", "O", "O", "O", "O", "Ga", "Ga", "Ga", "Ga", "Ga", "Ga", "O", "O", "O", "O", "O", "O", "O", "O", "O", "Ga", "Ga", "Ga", "Ga", "Ga", "Ga", "O", "O", "O", "O", "O", "O", "O", "O", "O", "Ga", "Ga", "Ga", "Ga", "Ga", "Ga", "O", "O", "O", "O", "O", "O", "O", "O", "O", "Ga", "Ga", "Ga", "Ga", "Ga", "Ga", "O", "O", "O", "O", "O", "O", "O", "O", "O", "Ga", "Ga", "Ga", "Ga", "Ga", "Ga", "Mg", "Mg", "O", "O", "O", "O", "O", "O", "O", "O", "O", "Mg", "Mg", "Mg", "Mg", "Mg", "Mg", "Mg", "B", "B", "B", "B", "B", "B", "B", "B", "B", "B", "B", "B", "B", "B", "Mg", "Mg", "Mg", "Mg", "Mg", "Mg", "Mg", "B", "B", "B", "B", "B", "B", "B", "B", "B", "B", "B", "B", "B", "B", "Mg", "Mg", "Mg", "Mg", "Mg", "Mg", "Mg", "B", "B", "B", "B", "B", "B", "B", "B", "B", "B", "B", "B", "B", "B", "Mg", "Mg", "Mg", "Mg", "Mg", "Mg", "Mg"], "cartesian_positions_angstrom": [[-6.776, -0.542, -14.59], [-3.604, -1.158, -14.591], [-4.662, 1.898, -14.597], [-7.14, -2.447, -14.583], [-1.763, -0.548, -14.585], [-6.093, 3.151, -14.587], [-3.952, 5.606, -14.572], [-2.851, 2.503, -14.577], [-5.002, 0.053, -14.562], [-0.717, 5.007, -14.569], [-5.752, 4.985, -14.565], [-1.426, 1.28, -14.57], [-0.378, 6.878, -14.562], [-2.517, 4.385, -14.556], [-4.317, 3.694, -13.129], [-1.018, 3.15, -13.118], [-2.209, 6.292, -13.103], [-3.175, 0.637, -12.993], [-6.412, 1.34, -12.984], [-5.426, -1.816, -12.98], [-0.012, 0.03, -12.422], [-1.825, -0.024, -11.413], [-6.61, -2.708, -11.403], [-6.759, 0.036, -11.353], [-6.547, 2.785, -11.406], [-4.118, -1.538, -11.35], [-4.086, 1.541, -11.344], [-4.259, 4.239, -11.266], [-1.54, 2.856, -11.266], [-1.695, 5.899, -11.266], [-4.986, 0.011, -10.544], [-2.5, 4.332, -10.507], [-5.043, 5.708, -10.397], [-0.03, 5.844, -10.395], [-2.417, 1.438, -10.396], [-5.03, 2.876, -10.15], [-7.45, -1.452, -10.146], [-2.486, -1.384, -10.144], [-5.744, -1.446, -9.098], [-5.873, 1.395, -9.096], [-3.346, 0.083, -9.096], [-0.838, 4.426, -9.06], [-3.409, 5.71, -9.057], [-3.236, 2.842, -9.059], [-5.746, 4.443, -9.02], [-0.972, 1.453, -9.021], [-0.771, 7.084, -9.019], [-7.479, 4.326, -8.222], [-4.987, 0.007, -7.979], [-2.493, 4.323, -7.97], [-4.982, 5.727, -7.622], [-0.029, 5.778, -7.622], [-2.466, 1.462, -7.622], [-6.713, -2.991, -6.78], [-6.715, 3.001, -6.778], [-1.527, 0.007, -6.778], [-4.243, -1.34, -6.744], [-6.522, 0.035, -6.744], [-4.19, 1.32, -6.745], [-1.744, 2.999, -6.71], [-1.72, 5.631, -6.71], [-4.013, 4.335, -6.708], [0.007, 2.871, -5.921], [-2.487, -1.424, -5.921], [-4.997, 2.88, -5.921], [-4.985, 0.001, -5.24], [-7.477, -4.315, -5.346], [-2.493, 4.318, -5.227], [-3.245, -0.129, -4.496], [-0.756, 1.565, -4.505], [-3.48, 2.873, -4.481], [-5.744, 4.19, -4.505], [-3.25, 5.896, -4.481], [-5.967, -1.441, -4.495], [-0.747, 4.184, -4.481], [-5.742, 1.573, -4.496], [-0.977, 7.199, -4.505], [-2.492, 1.439, -3.657], [-4.984, -2.878, -3.657], [0.0, 5.755, -3.657], [0.0, 2.878, -3.064], [-2.492, -1.439, -3.064], [-4.984, 2.878, -3.064], [-6.72, 0.128, -2.24], [-1.736, 2.75, -2.24], [-6.498, -2.878, -2.24], [-1.736, 0.128, -2.24], [-4.228, -1.567, -2.24], [-1.513, 5.755, -2.24], [-4.228, 4.445, -2.24], [-6.72, 2.75, -2.24], [-4.005, 1.439, -2.24], [-4.984, 0.0, -1.417], [-7.476, -4.316, -1.417], [-2.492, 4.316, -1.417], [-2.492, 1.439, -0.823], [-4.984, 5.755, -0.823], [-7.476, 1.439, -0.823], [-0.757, 1.311, 0.0], [-5.741, -1.311, 0.0], [-0.979, 4.316, 0.0], [-3.249, 5.627, 0.0], [-0.757, 7.322, 0.0], [-3.471, 0.0, 0.0], [-5.741, 1.311, 0.0], [-3.249, 3.006, 0.0], [-5.963, 4.316, 0.0], [0.0, 2.878, 0.823], [-2.492, -1.439, 0.823], [-4.984, 2.878, 0.823], [-4.984, 0.0, 1.417], [-7.476, -4.316, 1.417], [-2.492, 4.316, 1.417], [-4.228, 1.567, 2.24], [-6.72, -0.128, 2.24], [-4.005, -1.439, 2.24], [-6.72, -2.75, 2.24], [-1.736, -0.128, 2.24], [-6.498, 2.878, 2.24], [-1.736, 5.884, 2.24], [-4.228, 4.188, 2.24], [-1.513, 2.878, 2.24], [-2.492, 1.439, 3.064], [-4.984, -2.878, 3.064], [0.0, 5.755, 3.064], [0.0, 2.878, 3.657], [-2.492, -1.439, 3.657], [-4.984, 2.878, 3.657], [-5.753, -1.557, 4.521], [-3.263, 0.128, 4.48], [-5.944, 1.409, 4.509], [-0.743, 7.099, 4.509], [-5.745, 4.43, 4.52], [-0.973, 1.428, 4.48], [-3.243, 2.761, 4.481], [-0.795, 4.44, 4.509], [-3.458, 5.761, 4.521], [-4.962, -0.025, 5.379], [-7.467, -4.285, 5.379], [-2.528, 4.31, 5.38], [-2.494, 1.439, 5.761], [-4.987, -2.877, 5.96], [-0.003, 5.754, 5.76], [-4.018, 4.316, 6.774], [-6.719, -2.998, 6.774], [-4.226, -1.318, 6.774], [-1.583, 0.054, 6.829], [-1.752, 2.924, 6.831], [-4.154, 1.34, 6.827], [-6.722, 2.898, 6.856], [-1.646, 5.683, 6.862], [-6.599, 0.052, 6.861], [-5.021, 2.905, 7.909], [-7.442, -1.427, 7.912], [-2.507, 7.154, 7.915], [-7.427, -4.254, 8.156], [-2.578, 4.331, 8.16], [-4.965, -0.077, 8.157], [-2.497, 1.437, 8.291], [-7.485, 1.439, 8.32], [-3.458, 2.918, 9.032], [-0.733, 1.529, 9.033], [-3.304, -0.133, 9.034], [-0.875, 7.307, 9.108], [-5.931, -1.326, 9.168], [-3.179, 5.793, 9.171], [-5.863, 4.163, 9.168], [-0.913, 4.228, 9.121], [-5.709, 1.417, 9.11], [-4.999, -2.876, 10.186], [-6.091, 0.147, 10.747], [-1.851, 5.182, 10.755], [-7.093, 3.319, 10.755], [-4.022, 2.67, 10.88], [-0.714, 2.133, 10.885], [-2.841, -0.463, 10.894], [-2.519, 1.442, 12.322], [-3.611, 4.541, 12.333], [-0.034, 5.766, 12.328], [-6.762, -3.479, 12.331], [-4.662, -1.058, 12.333], [-2.186, 3.318, 12.341], [-1.086, 0.219, 12.338], [-4.323, 0.818, 12.338], [-3.276, 6.367, 12.351], [-5.374, 3.954, 12.347], [-6.423, -1.646, 12.358], [-1.434, 6.979, 12.357], [-5.739, 2.046, 12.354], [-0.374, 3.923, 12.364], [-5.021, -2.872, 14.092], [-6.087, 0.208, 14.108], [-0.74, 2.064, 14.109], [-2.886, -0.411, 14.11], [-7.153, 3.296, 14.105], [-1.817, 5.146, 14.104], [-3.953, 2.683, 14.11], [-3.606, 4.553, 15.823], [-4.674, -1.0, 15.824], [-6.808, -3.465, 15.824], [-1.47, 7.016, 15.822], [-5.744, 2.084, 15.822], [-0.402, 3.937, 15.821], [-2.535, 1.467, 15.818], [-5.368, 3.889, 15.823], [-6.432, -1.664, 15.824], [-1.095, 0.189, 15.82], [-3.231, 6.351, 15.824], [-0.028, 5.736, 15.825], [-2.163, 3.271, 15.818], [-4.299, 0.801, 15.82], [-5.02, -2.874, 17.559], [-6.09, 0.209, 17.56], [-0.747, 2.06, 17.558], [-2.884, -0.407, 17.559], [-7.158, 3.293, 17.559], [-1.818, 5.143, 17.56], [-3.952, 2.677, 17.558], [-3.608, 4.55, 19.294], [-4.673, -1.004, 19.293], [-6.809, -3.466, 19.293], [-1.47, 7.014, 19.297], [-5.742, 2.084, 19.298], [-0.401, 3.931, 19.299], [-2.537, 1.466, 19.292], [-5.367, 3.886, 19.294], [-6.434, -1.667, 19.293], [-1.095, 0.187, 19.295], [-3.233, 6.351, 19.293], [-0.03, 5.736, 19.3], [-2.164, 3.266, 19.297], [-4.297, 0.802, 19.295], [-5.019, -2.877, 21.025], [-6.087, 0.204, 21.006], [-0.746, 2.057, 21.011], [-2.887, -0.41, 21.012], [-7.154, 3.297, 21.01], [-1.823, 5.139, 21.007], [-3.954, 2.678, 21.01]]}}, {"contact_face": "(10-11)", "contact_strains_percent": [-2.0, -2.5], "area_angstrom2": 64.5, "formula": "B59Ga52Mg36O90", "electron_barrier_eV": -0.57, "hole_barrier_eV": 5.19, "interface_energy_J_per_m2": -2.53, "rough_electron_barriers_at_the_semiconductors_upper_and_lower_faces_from_the_field_in_its_middle_eV": [-1.27, 0.13], "depth_of_the_deepest_atom_whose_bonding_differs_from_the_bulks_angstrom": 5.0, "k_mesh": [4, 4, 1], "largest_force_eV_per_angstrom": 0.082, "relaxation_settled": true, "thickest_mixed_layer_angstrom": 2.0, "contact_atoms": 95, "contact_atoms_over_3.6_angstrom_from_the_semiconductors": 51, "structure_from_the_learned_potential": {"lattice_angstrom": [[0.0, 8.633, 0.0], [-7.476, -4.317, 0.0], [2.225, 3.186, 36.195]], "species": ["B", "B", "B", "B", "B", "Mg", "Mg", "Mg", "Mg", "Mg", "B", "B", "B", "B", "B", "B", "B", "B", "B", "Mg", "Mg", "Mg", "O", "O", "O", "O", "O", "O", "O", "Ga", "O", "O", "Mg", "Mg", "Ga", "Ga", "Ga", "O", "Ga", "O", "O", "O", "O", "O", "O", "O", "O", "Ga", "Ga", "Ga", "Ga", "Ga", "Ga", "O", "O", "O", "O", "O", "O", "O", "O", "O", "Ga", "Ga", "Ga", "Ga", "Ga", "Ga", "O", "O", "O", "O", "O", "O", "O", "O", "O", "Ga", "Ga", "Ga", "Ga", "Ga", "Ga", "O", "O", "O", "O", "O", "O", "O", "O", "O", "Ga", "Ga", "Ga", "Ga", "Ga", "Ga", "O", "O", "O", "O", "O", "O", "O", "O", "O", "Ga", "Ga", "Ga", "Ga", "Ga", "Ga", "O", "O", "O", "O", "O", "O", "O", "O", "O", "Ga", "Ga", "Ga", "Ga", "Ga", "Ga", "O", "O", "O", "O", "O", "O", "O", "O", "O", "Ga", "Ga", "Ga", "Ga", "Ga", "Ga", "O", "O", "O", "O", "O", "O", "O", "O", "O", "Ga", "Ga", "Ga", "Ga", "Mg", "Mg", "Ga", "O", "O", "O", "O", "O", "O", "O", "Mg", "O", "O", "Mg", "Mg", "Mg", "B", "B", "B", "B", "B", "B", "B", "B", "B", "B", "Mg", "Mg", "Mg", "Mg", "Mg", "B", "B", "B", "B", "B", "B", "B", "B", "B", "B", "Mg", "Mg", "Mg", "Mg", "Mg", "B", "B", "B", "B", "B", "B", "B", "B", "B", "B", "Mg", "Mg", "Mg", "Mg", "Mg", "B", "B", "B", "B", "B", "B", "B", "B", "B", "B", "Mg", "Mg", "Mg", "Mg", "Mg", "B", "B", "B", "B", "B"], "cartesian_positions_angstrom": [[-4.89, -1.527, -15.437], [-3.354, 2.671, -15.238], [-1.942, 6.977, -15.173], [-6.405, 2.643, -15.113], [-0.334, 2.675, -15.14], [-4.868, 4.468, -15.017], [-3.355, 0.284, -15.002], [-6.352, 0.281, -14.921], [-0.332, 0.211, -14.607], [-1.957, 4.574, -14.761], [-3.505, 6.51, -14.763], [-6.25, -2.06, -14.639], [-1.853, 2.187, -14.575], [-0.458, 6.446, -14.448], [-4.866, 2.12, -14.417], [-4.842, -2.218, -13.706], [-2.635, 1.844, -13.149], [-4.243, 1.363, -12.993], [-0.641, 5.626, -12.888], [-0.338, 2.252, -12.74], [-2.739, 6.952, -12.667], [-6.195, 2.967, -12.627], [-1.89, 5.066, -12.576], [-7.092, -3.91, -12.532], [-4.612, -2.186, -12.292], [-7.18, 1.405, -11.931], [-2.148, 2.285, -11.847], [-4.52, 0.996, -11.659], [-4.868, 3.771, -11.304], [-5.84, -3.219, -11.278], [-2.22, -0.614, -11.188], [-6.903, -1.582, -11.08], [-2.862, 4.113, -11.085], [-6.121, 0.254, -10.817], [-2.846, 1.049, -10.557], [-2.368, 7.115, -9.596], [-5.092, 3.006, -9.563], [-3.21, 5.5, -9.498], [-7.46, -1.602, -9.287], [-3.246, 2.77, -9.331], [-5.832, 1.363, -9.13], [-5.95, 4.602, -9.136], [-0.775, 4.329, -9.032], [-1.089, 1.297, -9.021], [-3.286, 0.065, -8.934], [-0.686, 7.05, -8.931], [-5.645, -1.468, -8.9], [-2.489, 4.296, -8.157], [-0.052, 8.573, -8.074], [-4.96, 0.03, -7.988], [-0.015, 5.718, -7.733], [-5.071, -2.843, -7.655], [-2.463, 1.379, -7.554], [-4.085, 4.302, -6.987], [-6.682, 2.97, -6.805], [-1.757, 2.98, -6.802], [-1.765, 5.593, -6.797], [-4.195, 1.351, -6.761], [-6.778, -2.967, -6.793], [-4.197, -1.36, -6.748], [-6.519, 0.037, -6.744], [-1.524, -0.035, -6.7], [-0.005, 2.897, -5.877], [-2.496, -1.488, -5.884], [-4.992, 2.902, -5.912], [-4.985, 0.005, -5.234], [-7.493, -4.323, -5.281], [-2.466, 4.315, -5.31], [-3.247, -0.131, -4.495], [-0.766, 1.575, -4.51], [-3.469, 2.892, -4.55], [-5.737, 4.207, -4.544], [-3.26, 5.856, -4.524], [-5.964, -1.445, -4.508], [-0.748, 4.187, -4.515], [-5.738, 1.582, -4.498], [-0.98, 7.172, -4.509], [-2.492, 1.439, -3.657], [-4.984, -2.878, -3.657], [0.0, 5.755, -3.657], [0.0, 2.878, -3.064], [-2.492, -1.439, -3.064], [-4.984, 2.878, -3.064], [-6.72, 0.128, -2.24], [-1.736, 2.75, -2.24], [-6.498, -2.878, -2.24], [-1.736, 0.128, -2.24], [-4.228, -1.567, -2.24], [-1.513, 5.755, -2.24], [-4.228, 4.445, -2.24], [-6.72, 2.75, -2.24], [-4.005, 1.439, -2.24], [-4.984, 0.0, -1.417], [-7.476, -4.316, -1.417], [-2.492, 4.316, -1.417], [-2.492, 1.439, -0.823], [-4.984, 5.755, -0.823], [-7.476, 1.439, -0.823], [-0.757, 1.311, 0.0], [-5.741, -1.311, 0.0], [-0.979, 4.316, 0.0], [-3.249, 5.627, 0.0], [-0.757, 7.322, 0.0], [-3.471, 0.0, 0.0], [-5.741, 1.311, 0.0], [-3.249, 3.006, 0.0], [-5.963, 4.316, 0.0], [0.0, 2.878, 0.823], [-2.492, -1.439, 0.823], [-4.984, 2.878, 0.823], [-4.984, 0.0, 1.417], [-7.476, -4.316, 1.417], [-2.492, 4.316, 1.417], [-4.228, 1.567, 2.24], [-6.72, -0.128, 2.24], [-4.005, -1.439, 2.24], [-6.72, -2.75, 2.24], [-1.736, -0.128, 2.24], [-6.498, 2.878, 2.24], [-1.736, 5.884, 2.24], [-4.228, 4.188, 2.24], [-1.513, 2.878, 2.24], [-2.492, 1.439, 3.064], [-4.984, -2.878, 3.064], [0.0, 5.755, 3.064], [0.0, 2.878, 3.657], [-2.492, -1.439, 3.657], [-4.984, 2.878, 3.657], [-5.752, -1.527, 4.553], [-3.215, 0.122, 4.557], [-5.942, 1.424, 4.55], [-0.779, 7.117, 4.58], [-5.716, 4.434, 4.567], [-0.956, 1.435, 4.6], [-3.274, 2.774, 4.527], [-0.756, 4.437, 4.562], [-3.421, 5.805, 4.667], [-4.937, 0.015, 5.313], [-7.436, -4.301, 5.474], [-2.501, 4.306, 5.4], [-2.498, 1.485, 5.845], [-5.02, -2.849, 5.895], [0.014, 5.76, 5.795], [-6.684, -2.981, 6.783], [-1.84, 3.05, 6.741], [-4.204, 1.382, 6.761], [-6.815, 2.959, 6.798], [-4.376, -1.201, 6.831], [-4.046, 4.461, 6.935], [-1.523, 5.662, 6.955], [-1.708, 0.106, 7.033], [-6.617, 0.163, 7.111], [-0.048, 2.877, 7.292], [-5.05, 2.988, 7.364], [-2.622, 7.099, 7.315], [-4.787, 0.292, 8.3], [-2.423, 4.403, 8.503], [-7.447, 1.806, 8.544], [-1.4, 0.748, 8.802], [-5.532, 1.97, 8.901], [-0.772, 2.434, 8.967], [-2.916, 6.446, 9.0], [-3.102, 0.528, 9.498], [-5.536, -0.775, 9.661], [-0.418, 8.025, 9.657], [-3.959, 4.033, 9.738], [-4.65, -2.66, 9.819], [-0.845, 4.977, 9.932], [-6.377, -3.264, 10.577], [-7.266, -1.307, 10.606], [-1.769, 6.779, 10.622], [-4.99, 2.512, 10.69], [-7.091, 4.218, 10.777], [-3.389, 0.1, 10.911], [-5.023, -0.32, 11.0], [-3.316, 4.131, 11.039], [-1.635, 4.418, 11.118], [-7.12, 3.396, 12.253], [-2.711, -0.703, 12.345], [-1.163, 3.516, 12.466], [-5.673, -0.83, 12.455], [-4.052, 3.526, 12.487], [-5.661, -3.204, 12.754], [-1.239, 1.158, 12.865], [-7.176, 1.103, 12.848], [-4.139, 1.137, 12.973], [-2.719, 5.48, 12.962], [-1.188, 7.34, 12.996], [-5.61, 3.018, 13.058], [-7.147, -1.32, 13.12], [-4.184, -1.267, 13.182], [-2.634, 3.04, 13.281], [-5.65, 2.005, 14.565], [-4.17, -2.306, 14.589], [-1.171, 6.336, 14.536], [-7.146, -2.369, 14.557], [-2.643, 1.998, 14.638], [-1.147, 3.873, 14.965], [-7.144, 3.869, 14.906], [-4.16, 3.876, 14.951], [-2.658, -0.447, 14.948], [-5.665, -0.45, 14.945], [-7.146, 1.478, 15.252], [-5.657, -2.873, 15.27], [-2.653, 5.801, 15.295], [-1.151, 1.428, 15.303], [-4.164, 1.463, 15.32], [-7.137, 0.41, 16.687], [-5.656, 4.718, 16.691], [-2.655, 4.74, 16.701], [-1.158, 0.381, 16.706], [-4.16, 0.4, 16.715], [-2.658, 2.308, 17.056], [-1.157, 6.616, 17.058], [-5.654, 2.302, 17.063], [-4.164, -2.019, 17.073], [-7.135, -2.025, 17.059], [-1.148, 4.208, 17.39], [-7.135, 4.176, 17.418], [-4.164, 4.216, 17.401], [-2.665, -0.139, 17.427], [-5.651, -0.136, 17.425], [-1.14, 3.165, 18.792], [-7.128, 3.12, 18.85], [-4.168, 3.175, 18.808], [-2.668, -1.203, 18.838], [-5.651, -1.2, 18.87], [-4.166, 0.714, 19.162], [-2.666, 5.065, 19.181], [-7.116, 0.714, 19.192], [-5.665, 5.027, 19.219], [-1.156, 0.723, 19.118], [-2.659, 2.71, 19.433], [-1.146, 6.91, 19.542], [-5.636, 2.624, 19.542], [-4.176, -1.732, 19.601], [-7.135, -1.708, 19.545]]}, "structure_relaxed_in_r2scan": {"lattice_angstrom": [[0.0, 8.633, 0.0], [-7.476, -4.317, 0.0], [2.217, 3.154, 36.308]], "species": ["B", "B", "B", "B", "B", "Mg", "Mg", "Mg", "Mg", "Mg", "B", "B", "B", "B", "B", "B", "B", "B", "B", "Mg", "Mg", "Mg", "O", "O", "O", "O", "O", "O", "O", "Ga", "O", "O", "Mg", "Mg", "Ga", "Ga", "Ga", "O", "Ga", "O", "O", "O", "O", "O", "O", "O", "O", "Ga", "Ga", "Ga", "Ga", "Ga", "Ga", "O", "O", "O", "O", "O", "O", "O", "O", "O", "Ga", "Ga", "Ga", "Ga", "Ga", "Ga", "O", "O", "O", "O", "O", "O", "O", "O", "O", "Ga", "Ga", "Ga", "Ga", "Ga", "Ga", "O", "O", "O", "O", "O", "O", "O", "O", "O", "Ga", "Ga", "Ga", "Ga", "Ga", "Ga", "O", "O", "O", "O", "O", "O", "O", "O", "O", "Ga", "Ga", "Ga", "Ga", "Ga", "Ga", "O", "O", "O", "O", "O", "O", "O", "O", "O", "Ga", "Ga", "Ga", "Ga", "Ga", "Ga", "O", "O", "O", "O", "O", "O", "O", "O", "O", "Ga", "Ga", "Ga", "Ga", "Ga", "Ga", "O", "O", "O", "O", "O", "O", "O", "O", "O", "Ga", "Ga", "Ga", "Ga", "Mg", "Mg", "Ga", "O", "O", "O", "O", "O", "O", "O", "Mg", "O", "O", "Mg", "Mg", "Mg", "B", "B", "B", "B", "B", "B", "B", "B", "B", "B", "Mg", "Mg", "Mg", "Mg", "Mg", "B", "B", "B", "B", "B", "B", "B", "B", "B", "B", "Mg", "Mg", "Mg", "Mg", "Mg", "B", "B", "B", "B", "B", "B", "B", "B", "B", "B", "Mg", "Mg", "Mg", "Mg", "Mg", "B", "B", "B", "B", "B", "B", "B", "B", "B", "B", "Mg", "Mg", "Mg", "Mg", "Mg", "B", "B", "B", "B", "B"], "cartesian_positions_angstrom": [[-4.885, -1.458, -15.413], [-3.361, 2.679, -15.302], [-1.93, 7.019, -15.221], [-6.41, 2.677, -15.163], [-0.342, 2.723, -15.191], [-4.873, 4.486, -15.064], [-3.351, 0.319, -15.033], [-6.371, 0.32, -14.953], [-0.351, 0.234, -14.704], [-1.953, 4.597, -14.798], [-3.487, 6.517, -14.822], [-6.25, -2.044, -14.661], [-1.854, 2.219, -14.597], [-0.456, 6.476, -14.478], [-4.875, 2.145, -14.463], [-4.816, -2.254, -13.791], [-2.636, 1.896, -13.17], [-4.233, 1.438, -13.026], [-0.634, 5.639, -12.936], [-0.37, 2.297, -12.788], [-2.67, 6.957, -12.765], [-6.232, 2.979, -12.683], [-1.881, 5.063, -12.607], [-7.14, -3.892, -12.567], [-4.555, -2.11, -12.347], [-7.195, 1.442, -11.941], [-2.138, 2.305, -11.814], [-4.531, 1.049, -11.659], [-4.906, 3.809, -11.271], [-5.812, -3.159, -11.493], [-2.198, -0.661, -11.219], [-6.878, -1.561, -11.117], [-2.878, 4.134, -11.136], [-6.136, 0.293, -10.87], [-2.87, 0.98, -10.668], [-2.348, 7.09, -9.632], [-5.082, 2.997, -9.566], [-3.178, 5.475, -9.5], [-7.433, -1.626, -9.344], [-3.25, 2.765, -9.219], [-5.838, 1.345, -9.118], [-5.886, 4.517, -8.928], [-0.744, 4.296, -8.985], [-1.036, 1.284, -8.986], [-3.276, 0.053, -8.974], [-0.691, 7.04, -8.901], [-5.648, -1.517, -8.846], [-2.478, 4.285, -8.162], [-0.05, 8.552, -8.042], [-4.944, 0.005, -8.015], [0.002, 5.695, -7.745], [-5.079, -2.882, -7.608], [-2.469, 1.402, -7.626], [-4.029, 4.318, -6.854], [-6.709, 2.944, -6.727], [-1.756, 2.97, -6.766], [-1.748, 5.593, -6.781], [-4.19, 1.329, -6.755], [-6.763, -2.99, -6.691], [-4.197, -1.364, -6.719], [-6.496, 0.031, -6.712], [-1.536, -0.013, -6.686], [-0.014, 2.902, -5.882], [-2.48, -1.482, -5.899], [-4.991, 2.878, -5.911], [-4.981, -0.005, -5.257], [-7.486, -4.315, -5.279], [-2.491, 4.314, -5.337], [-3.251, -0.134, -4.469], [-0.761, 1.574, -4.467], [-3.475, 2.884, -4.513], [-5.736, 4.191, -4.495], [-3.249, 5.864, -4.493], [-5.966, -1.437, -4.472], [-0.763, 4.187, -4.495], [-5.729, 1.567, -4.469], [-0.983, 7.183, -4.48], [-2.492, 1.439, -3.657], [-4.984, -2.878, -3.657], [0.0, 5.755, -3.657], [0.0, 2.878, -3.064], [-2.492, -1.439, -3.064], [-4.984, 2.878, -3.064], [-6.72, 0.128, -2.24], [-1.736, 2.75, -2.24], [-6.498, -2.878, -2.24], [-1.736, 0.128, -2.24], [-4.228, -1.567, -2.24], [-1.513, 5.755, -2.24], [-4.228, 4.445, -2.24], [-6.72, 2.75, -2.24], [-4.005, 1.439, -2.24], [-4.984, 0.0, -1.417], [-7.476, -4.316, -1.417], [-2.492, 4.316, -1.417], [-2.492, 1.439, -0.823], [-4.984, 5.755, -0.823], [-7.476, 1.439, -0.823], [-0.757, 1.311, 0.0], [-5.741, -1.311, 0.0], [-0.979, 4.316, 0.0], [-3.249, 5.627, 0.0], [-0.757, 7.322, 0.0], [-3.471, 0.0, 0.0], [-5.741, 1.311, 0.0], [-3.249, 3.006, 0.0], [-5.963, 4.316, 0.0], [0.0, 2.878, 0.823], [-2.492, -1.439, 0.823], [-4.984, 2.878, 0.823], [-4.984, 0.0, 1.417], [-7.476, -4.316, 1.417], [-2.492, 4.316, 1.417], [-4.228, 1.567, 2.24], [-6.72, -0.128, 2.24], [-4.005, -1.439, 2.24], [-6.72, -2.75, 2.24], [-1.736, -0.128, 2.24], [-6.498, 2.878, 2.24], [-1.736, 5.884, 2.24], [-4.228, 4.188, 2.24], [-1.513, 2.878, 2.24], [-2.492, 1.439, 3.064], [-4.984, -2.878, 3.064], [0.0, 5.755, 3.064], [0.0, 2.878, 3.657], [-2.492, -1.439, 3.657], [-4.984, 2.878, 3.657], [-5.747, -1.526, 4.514], [-3.229, 0.127, 4.527], [-5.948, 1.421, 4.513], [-0.774, 7.113, 4.55], [-5.727, 4.437, 4.529], [-0.965, 1.424, 4.552], [-3.268, 2.769, 4.497], [-0.765, 4.448, 4.523], [-3.434, 5.786, 4.596], [-4.947, 0.015, 5.338], [-7.433, -4.3, 5.48], [-2.51, 4.304, 5.404], [-2.494, 1.48, 5.846], [-5.009, -2.847, 5.886], [0.014, 5.755, 5.789], [-6.678, -2.969, 6.745], [-1.814, 3.047, 6.707], [-4.197, 1.382, 6.759], [-6.796, 2.958, 6.774], [-4.353, -1.219, 6.799], [-4.027, 4.448, 6.877], [-1.518, 5.664, 6.947], [-1.69, 0.112, 7.021], [-6.607, 0.163, 7.055], [-0.033, 2.884, 7.298], [-5.036, 2.991, 7.383], [-2.612, 7.106, 7.338], [-4.744, 0.317, 8.347], [-2.394, 4.41, 8.534], [-7.443, 1.807, 8.524], [-1.398, 0.762, 8.802], [-5.538, 1.968, 8.906], [-0.764, 2.447, 8.96], [-2.885, 6.436, 9.014], [-3.092, 0.538, 9.517], [-5.539, -0.792, 9.623], [-0.415, 8.037, 9.633], [-3.985, 4.046, 9.686], [-4.638, -2.652, 9.791], [-0.822, 4.973, 9.925], [-6.356, -3.277, 10.541], [-7.243, -1.283, 10.599], [-1.71, 6.781, 10.637], [-5.1, 2.618, 10.68], [-7.103, 4.229, 10.782], [-3.386, 0.022, 10.917], [-5.005, -0.371, 11.01], [-3.313, 4.098, 11.001], [-1.642, 4.391, 11.09], [-7.133, 3.394, 12.239], [-2.7, -0.715, 12.352], [-1.171, 3.515, 12.452], [-5.684, -0.847, 12.447], [-4.058, 3.52, 12.458], [-5.684, -3.215, 12.74], [-1.221, 1.125, 12.867], [-7.169, 1.099, 12.827], [-4.147, 1.135, 12.938], [-2.708, 5.451, 12.956], [-1.181, 7.314, 13.016], [-5.616, 3.007, 13.07], [-7.154, -1.345, 13.126], [-4.18, -1.264, 13.192], [-2.636, 3.033, 13.279], [-5.656, 2.001, 14.546], [-4.179, -2.318, 14.568], [-1.17, 6.321, 14.529], [-7.157, -2.377, 14.554], [-2.649, 1.984, 14.618], [-1.141, 3.861, 14.967], [-7.141, 3.857, 14.92], [-4.16, 3.869, 14.957], [-2.652, -0.449, 14.963], [-5.662, -0.45, 14.953], [-7.138, 1.454, 15.278], [-5.66, -2.896, 15.299], [-2.647, 5.779, 15.308], [-1.148, 1.4, 15.33], [-4.16, 1.435, 15.335], [-7.14, 0.415, 16.692], [-5.662, 4.726, 16.704], [-2.657, 4.744, 16.715], [-1.164, 0.392, 16.727], [-4.165, 0.408, 16.724], [-2.662, 2.294, 17.101], [-1.159, 6.608, 17.086], [-5.656, 2.291, 17.092], [-4.168, -2.027, 17.11], [-7.142, -2.03, 17.098], [-1.149, 4.181, 17.433], [-7.136, 4.165, 17.488], [-4.162, 4.185, 17.454], [-2.672, -0.153, 17.487], [-5.653, -0.154, 17.48], [-1.153, 3.162, 18.845], [-7.133, 3.133, 18.901], [-4.177, 3.17, 18.858], [-2.682, -1.187, 18.887], [-5.663, -1.183, 18.909], [-4.176, 0.711, 19.23], [-2.674, 5.059, 19.232], [-7.122, 0.704, 19.251], [-5.672, 5.022, 19.286], [-1.16, 0.71, 19.177], [-2.658, 2.72, 19.54], [-1.151, 6.902, 19.624], [-5.641, 2.61, 19.622], [-4.185, -1.73, 19.67], [-7.137, -1.701, 19.623]]}}, {"contact_face": "(0001)", "contact_strains_percent": [-6.2, -6.2], "area_angstrom2": 43.0, "formula": "B48Ga40Mg30O66", "electron_barrier_eV": -0.01, "hole_barrier_eV": 4.64, "interface_energy_J_per_m2": -2.91, "k_mesh": [6, 4, 1], "largest_force_eV_per_angstrom": 0.026, "relaxation_settled": true, "thickest_mixed_layer_angstrom": 0.0, "contact_atoms": 78, "contact_atoms_over_3.6_angstrom_from_the_semiconductors": 42, "structure_from_the_learned_potential": {"lattice_angstrom": [[4.984, 0.0, 0.0], [0.0, 8.633, 0.0], [2.49, 4.321, 39.07]], "species": ["B", "B", "B", "B", "B", "B", "B", "B", "B", "B", "B", "B", "Mg", "Mg", "Mg", "Mg", "Mg", "Mg", "O", "O", "O", "O", "O", "O", "Ga", "Ga", "Ga", "Ga", "O", "O", "O", "O", "O", "O", "Ga", "Ga", "Ga", "Ga", "O", "O", "O", "O", "O", "O", "Ga", "Ga", "Ga", "Ga", "O", "O", "O", "O", "O", "O", "Ga", "Ga", "Ga", "Ga", "O", "O", "O", "O", "O", "O", "Ga", "Ga", "Ga", "Ga", "O", "O", "O", "O", "O", "O", "Ga", "Ga", "Ga", "Ga", "O", "O", "O", "O", "O", "O", "Ga", "Ga", "Ga", "Ga", "O", "O", "O", "O", "O", "O", "Ga", "Ga", "Ga", "Ga", "O", "O", "O", "O", "O", "O", "Ga", "Ga", "Ga", "Ga", "O", "O", "O", "O", "O", "O", "Ga", "Ga", "Ga", "Ga", "O", "O", "O", "O", "O", "O", "Mg", "Mg", "Mg", "Mg", "Mg", "Mg", "B", "B", "B", "B", "B", "B", "B", "B", "B", "B", "B", "B", "Mg", "Mg", "Mg", "Mg", "Mg", "Mg", "B", "B", "B", "B", "B", "B", "B", "B", "B", "B", "B", "B", "Mg", "Mg", "Mg", "Mg", "Mg", "Mg", "B", "B", "B", "B", "B", "B", "B", "B", "B", "B", "B", "B", "Mg", "Mg", "Mg", "Mg", "Mg", "Mg"], "cartesian_positions_angstrom": [[3.332, 5.758, -14.336], [0.838, 7.189, -14.336], [0.84, 1.442, -14.336], [3.33, 2.873, -14.336], [3.324, 0.0, -14.336], [0.832, 4.317, -14.336], [0.006, 2.876, -14.324], [2.498, 7.193, -14.324], [2.498, 1.438, -14.317], [0.005, 5.754, -14.317], [2.497, 4.315, -14.312], [0.005, -0.001, -14.312], [1.704, 5.719, -12.526], [4.196, 1.402, -12.526], [4.104, 4.3, -12.526], [1.612, 8.617, -12.526], [1.674, 2.93, -12.526], [4.167, 7.247, -12.526], [0.877, 1.548, -11.344], [3.37, 5.864, -11.344], [3.396, 2.781, -11.345], [0.714, 4.299, -11.344], [0.904, 7.098, -11.345], [3.206, 8.616, -11.344], [2.493, 1.437, -10.224], [0.001, 5.754, -10.224], [0.001, 2.876, -9.945], [2.494, 7.192, -9.945], [1.546, 5.776, -9.008], [4.037, 1.459, -9.007], [1.742, 0.089, -9.006], [4.194, 7.079, -9.005], [4.233, 4.406, -9.006], [1.702, 2.762, -9.006], [0.001, 8.632, -8.164], [2.493, 4.315, -8.164], [4.985, 5.754, -7.479], [2.492, 1.438, -7.479], [3.253, 3.013, -6.754], [0.748, 1.309, -6.753], [3.477, 8.626, -6.754], [3.241, 5.625, -6.754], [0.761, 7.329, -6.755], [0.985, 4.308, -6.754], [0.0, 2.877, -5.896], [2.493, 7.193, -5.896], [4.985, -0.001, -5.296], [2.492, 4.316, -5.296], [1.742, 8.508, -4.51], [4.222, 1.569, -4.51], [1.515, 2.871, -4.51], [4.233, 4.192, -4.509], [1.73, 5.886, -4.509], [4.006, 7.187, -4.51], [2.492, 1.439, -3.657], [0.0, 5.755, -3.657], [0.0, 2.878, -3.064], [2.492, 7.194, -3.064], [0.757, 4.445, -2.24], [3.249, 2.75, -2.24], [0.979, 1.439, -2.24], [3.249, 0.128, -2.24], [0.757, 7.066, -2.24], [3.471, 5.755, -2.24], [2.492, 4.316, -1.417], [0.0, 0.0, -1.417], [2.492, 1.439, -0.823], [0.0, 5.755, -0.823], [4.228, 1.311, 0.0], [1.736, 3.006, 0.0], [4.005, 4.316, 0.0], [1.736, 5.627, 0.0], [4.228, 7.322, 0.0], [1.513, 8.633, 0.0], [0.0, 2.878, 0.823], [2.492, 7.194, 0.823], [2.492, 4.316, 1.417], [4.984, 8.633, 1.417], [3.249, 5.884, 2.24], [0.757, 4.188, 2.24], [3.471, 2.878, 2.24], [0.757, 1.567, 2.24], [3.249, 8.505, 2.24], [0.979, 7.194, 2.24], [0.0, 5.755, 3.064], [2.492, 1.439, 3.064], [0.0, 2.878, 3.657], [2.492, 7.194, 3.657], [1.731, 2.748, 4.51], [4.232, 4.442, 4.51], [1.514, 5.762, 4.51], [4.223, 7.064, 4.509], [1.74, 0.125, 4.51], [4.007, 1.446, 4.51], [2.492, 4.317, 5.297], [4.984, 8.634, 5.297], [0.0, 5.756, 5.896], [2.492, 1.44, 5.896], [0.749, 7.324, 6.754], [3.241, 3.008, 6.754], [0.761, 1.304, 6.755], [3.477, 0.008, 6.754], [0.985, 4.324, 6.754], [3.253, 5.621, 6.756], [4.984, 2.879, 7.479], [2.493, 7.196, 7.479], [0.001, 0.001, 8.163], [2.493, 4.317, 8.163], [4.194, 1.554, 9.006], [1.702, 5.87, 9.006], [1.742, 8.542, 9.006], [4.235, 4.226, 9.005], [1.546, 2.856, 9.007], [4.039, 7.173, 9.007], [2.494, 1.439, 9.945], [0.002, 5.756, 9.946], [0.002, 2.879, 10.222], [2.495, 7.195, 10.222], [3.207, 0.018, 11.341], [3.371, 2.769, 11.342], [3.398, 5.852, 11.342], [0.879, 7.086, 11.342], [0.715, 4.335, 11.341], [0.906, 1.536, 11.342], [4.197, 7.235, 12.525], [1.705, 2.918, 12.525], [1.615, 0.022, 12.527], [4.107, 4.338, 12.527], [4.168, 1.392, 12.528], [1.676, 5.708, 12.528], [0.004, 0.004, 14.308], [2.496, 4.32, 14.308], [2.496, 7.198, 14.314], [0.004, 2.882, 14.314], [0.004, 5.759, 14.321], [2.496, 1.443, 14.321], [0.838, 7.195, 14.334], [3.323, 0.003, 14.334], [0.831, 4.32, 14.334], [3.33, 2.878, 14.334], [0.837, 1.448, 14.334], [3.329, 5.764, 14.334], [4.156, 4.324, 16.047], [1.665, 2.885, 16.047], [4.157, 7.202, 16.047], [1.665, 5.762, 16.047], [4.157, 1.446, 16.047], [1.664, 0.007, 16.047], [0.004, 2.881, 17.795], [2.497, 1.442, 17.796], [0.004, 5.758, 17.796], [2.497, 4.32, 17.794], [0.004, 0.003, 17.794], [2.497, 7.197, 17.795], [3.328, 2.881, 17.792], [0.836, 1.442, 17.792], [3.328, 5.759, 17.792], [0.836, 4.32, 17.792], [3.328, 0.004, 17.792], [0.836, 7.198, 17.792], [4.156, 4.323, 19.536], [1.665, 2.884, 19.536], [4.157, 7.201, 19.536], [1.665, 5.762, 19.536], [4.157, 1.445, 19.536], [1.664, 0.006, 19.536], [0.004, 2.88, 21.27], [2.496, 1.442, 21.271], [0.004, 5.758, 21.271], [2.496, 4.319, 21.272], [0.004, 0.003, 21.272], [2.496, 7.197, 21.27], [3.328, 2.881, 21.274], [0.835, 1.442, 21.274], [3.328, 5.759, 21.274], [0.835, 4.32, 21.274], [3.328, 0.003, 21.274], [0.836, 7.198, 21.274], [4.156, 4.323, 23.025], [1.664, 2.885, 23.025], [4.156, 7.201, 23.025], [1.664, 5.762, 23.025], [4.157, 1.445, 23.025], [1.664, 0.006, 23.025]]}, "structure_relaxed_in_r2scan": {"lattice_angstrom": [[4.984, 0.0, 0.0], [0.0, 8.633, 0.0], [2.494, 4.32, 39.253]], "species": ["B", "B", "B", "B", "B", "B", "B", "B", "B", "B", "B", "B", "Mg", "Mg", "Mg", "Mg", "Mg", "Mg", "O", "O", "O", "O", "O", "O", "Ga", "Ga", "Ga", "Ga", "O", "O", "O", "O", "O", "O", "Ga", "Ga", "Ga", "Ga", "O", "O", "O", "O", "O", "O", "Ga", "Ga", "Ga", "Ga", "O", "O", "O", "O", "O", "O", "Ga", "Ga", "Ga", "Ga", "O", "O", "O", "O", "O", "O", "Ga", "Ga", "Ga", "Ga", "O", "O", "O", "O", "O", "O", "Ga", "Ga", "Ga", "Ga", "O", "O", "O", "O", "O", "O", "Ga", "Ga", "Ga", "Ga", "O", "O", "O", "O", "O", "O", "Ga", "Ga", "Ga", "Ga", "O", "O", "O", "O", "O", "O", "Ga", "Ga", "Ga", "Ga", "O", "O", "O", "O", "O", "O", "Ga", "Ga", "Ga", "Ga", "O", "O", "O", "O", "O", "O", "Mg", "Mg", "Mg", "Mg", "Mg", "Mg", "B", "B", "B", "B", "B", "B", "B", "B", "B", "B", "B", "B", "Mg", "Mg", "Mg", "Mg", "Mg", "Mg", "B", "B", "B", "B", "B", "B", "B", "B", "B", "B", "B", "B", "Mg", "Mg", "Mg", "Mg", "Mg", "Mg", "B", "B", "B", "B", "B", "B", "B", "B", "B", "B", "B", "B", "Mg", "Mg", "Mg", "Mg", "Mg", "Mg"], "cartesian_positions_angstrom": [[3.301, 5.758, -14.308], [0.808, 7.191, -14.306], [0.809, 1.442, -14.308], [3.3, 2.874, -14.306], [3.295, 0.001, -14.312], [0.803, 4.317, -14.312], [0.006, 2.877, -14.304], [2.498, 7.193, -14.304], [2.498, 1.439, -14.29], [0.006, 5.755, -14.29], [2.497, 4.316, -14.261], [0.005, -0.0, -14.261], [1.696, 5.722, -12.516], [4.188, 1.405, -12.516], [4.103, 4.3, -12.515], [1.611, 8.616, -12.515], [1.667, 2.928, -12.517], [4.159, 7.244, -12.517], [0.879, 1.564, -11.283], [3.371, 5.88, -11.283], [3.412, 2.776, -11.282], [0.7, 4.293, -11.283], [0.92, 7.092, -11.282], [3.193, 8.61, -11.283], [2.494, 1.439, -10.206], [0.002, 5.756, -10.206], [0.001, 2.877, -9.953], [2.494, 7.194, -9.953], [1.541, 5.783, -8.956], [4.034, 1.466, -8.956], [1.748, 0.091, -8.955], [4.192, 7.076, -8.956], [4.24, 4.408, -8.955], [1.7, 2.759, -8.956], [0.002, 8.633, -8.167], [2.494, 4.316, -8.167], [4.985, 5.755, -7.489], [2.493, 1.439, -7.489], [3.246, 3.009, -6.715], [0.756, 1.306, -6.715], [3.476, 8.634, -6.714], [3.248, 5.623, -6.715], [0.754, 7.326, -6.715], [0.984, 4.317, -6.715], [0.0, 2.878, -5.9], [2.493, 7.194, -5.9], [4.985, 0.0, -5.304], [2.492, 4.317, -5.304], [1.737, 8.505, -4.481], [4.227, 1.568, -4.481], [1.514, 2.877, -4.482], [4.229, 4.189, -4.481], [1.735, 5.884, -4.481], [4.006, 7.193, -4.481], [2.492, 1.439, -3.657], [0.0, 5.755, -3.657], [0.0, 2.878, -3.064], [2.492, 7.194, -3.064], [0.757, 4.445, -2.24], [3.249, 2.75, -2.24], [0.979, 1.439, -2.24], [3.249, 0.128, -2.24], [0.757, 7.066, -2.24], [3.471, 5.755, -2.24], [2.492, 4.316, -1.417], [0.0, 0.0, -1.417], [2.492, 1.439, -0.823], [0.0, 5.755, -0.823], [4.228, 1.311, 0.0], [1.736, 3.006, 0.0], [4.005, 4.316, 0.0], [1.736, 5.627, 0.0], [4.228, 7.322, 0.0], [1.513, 8.633, 0.0], [0.0, 2.878, 0.823], [2.492, 7.194, 0.823], [2.492, 4.316, 1.417], [4.984, 8.633, 1.417], [3.249, 5.884, 2.24], [0.757, 4.188, 2.24], [3.471, 2.878, 2.24], [0.757, 1.567, 2.24], [3.249, 8.505, 2.24], [0.979, 7.194, 2.24], [0.0, 5.755, 3.064], [2.492, 1.439, 3.064], [0.0, 2.878, 3.657], [2.492, 7.194, 3.657], [1.735, 2.748, 4.482], [4.23, 4.445, 4.482], [1.513, 5.757, 4.482], [4.227, 7.065, 4.482], [1.737, 0.129, 4.482], [4.005, 1.44, 4.482], [2.493, 4.316, 5.306], [4.985, 8.633, 5.306], [0.001, 5.756, 5.903], [2.493, 1.439, 5.903], [0.756, 7.328, 6.718], [3.248, 3.012, 6.718], [0.754, 1.307, 6.719], [3.478, -0.0, 6.718], [0.985, 4.316, 6.718], [3.246, 5.624, 6.719], [4.986, 2.879, 7.494], [2.493, 7.195, 7.494], [0.002, 0.001, 8.172], [2.494, 4.317, 8.172], [4.193, 1.559, 8.962], [1.701, 5.875, 8.962], [1.748, 8.542, 8.962], [4.24, 4.225, 8.962], [1.542, 2.851, 8.962], [4.034, 7.168, 8.962], [2.494, 1.44, 9.959], [0.002, 5.756, 9.959], [0.002, 2.879, 10.213], [2.495, 7.195, 10.213], [3.194, 0.025, 11.29], [3.372, 2.754, 11.29], [3.413, 5.858, 11.288], [0.879, 7.071, 11.29], [0.702, 4.341, 11.29], [0.921, 1.542, 11.288], [4.19, 7.23, 12.522], [1.697, 2.913, 12.522], [1.612, 0.018, 12.521], [4.104, 4.335, 12.521], [4.16, 1.39, 12.523], [1.668, 5.707, 12.523], [0.006, 0.002, 14.267], [2.498, 4.318, 14.267], [2.499, 7.196, 14.295], [0.007, 2.879, 14.295], [0.007, 5.758, 14.309], [2.499, 1.441, 14.309], [0.809, 7.194, 14.313], [3.295, 0.002, 14.317], [0.803, 4.318, 14.317], [3.302, 2.877, 14.313], [0.808, 1.444, 14.311], [3.3, 5.761, 14.311], [4.153, 4.319, 16.08], [1.659, 2.879, 16.08], [4.151, 7.195, 16.08], [1.659, 5.758, 16.08], [4.151, 1.442, 16.08], [1.661, 0.002, 16.08], [0.007, 2.88, 17.854], [2.499, 1.441, 17.856], [0.007, 5.758, 17.856], [2.499, 4.319, 17.851], [0.007, 0.002, 17.851], [2.499, 7.197, 17.854], [3.326, 2.88, 17.847], [0.834, 1.441, 17.847], [3.326, 5.758, 17.847], [0.833, 4.319, 17.845], [3.325, 0.002, 17.845], [0.834, 7.196, 17.847], [4.159, 4.319, 19.63], [1.666, 2.88, 19.63], [4.158, 7.196, 19.63], [1.666, 5.759, 19.63], [4.158, 1.442, 19.63], [1.667, 0.003, 19.63], [0.007, 2.881, 21.403], [2.499, 1.442, 21.405], [0.007, 5.758, 21.405], [2.499, 4.319, 21.408], [0.007, 0.003, 21.408], [2.499, 7.197, 21.403], [3.326, 2.88, 21.412], [0.834, 1.442, 21.412], [3.326, 5.758, 21.412], [0.833, 4.319, 21.414], [3.325, 0.003, 21.414], [0.834, 7.197, 21.412], [4.153, 4.319, 23.178], [1.659, 2.88, 23.178], [4.151, 7.196, 23.178], [1.659, 5.759, 23.178], [4.151, 1.443, 23.178], [1.661, 0.002, 23.178]]}}, {"contact_face": "(10-11)", "contact_strains_percent": [-2.0, -2.5], "area_angstrom2": 64.5, "formula": "B63Ga59Mg35O102", "electron_barrier_eV": 0.1, "hole_barrier_eV": 4.53, "interface_energy_J_per_m2": -2.64, "rough_electron_barriers_at_the_semiconductors_upper_and_lower_faces_from_the_field_in_its_middle_eV": [0.88, -0.69], "k_mesh": [4, 4, 1], "largest_force_eV_per_angstrom": 0.137, "relaxation_settled": true, "thickest_mixed_layer_angstrom": 2.3, "contact_atoms": 98, "contact_atoms_over_3.6_angstrom_from_the_semiconductors": 53, "structure_from_the_learned_potential": {"lattice_angstrom": [[0.0, 8.633, 0.0], [-7.476, -4.317, 0.0], [-1.086, 0.727, 38.761]], "species": ["B", "B", "B", "B", "B", "Mg", "Mg", "Mg", "Mg", "Mg", "B", "B", "B", "B", "B", "B", "B", "O", "B", "O", "B", "Mg", "B", "Mg", "Mg", "Mg", "O", "O", "O", "O", "O", "O", "Mg", "O", "O", "O", "Ga", "Ga", "Ga", "Ga", "Ga", "Ga", "O", "O", "O", "O", "O", "O", "O", "O", "O", "Ga", "Ga", "Ga", "Ga", "Ga", "Ga", "O", "O", "O", "O", "O", "O", "O", "O", "O", "Ga", "Ga", "Ga", "Ga", "Ga", "Ga", "O", "O", "O", "O", "O", "O", "O", "O", "O", "Ga", "Ga", "Ga", "Ga", "Ga", "Ga", "O", "O", "O", "O", "O", "O", "O", "O", "O", "Ga", "Ga", "Ga", "Ga", "Ga", "Ga", "O", "O", "O", "O", "O", "O", "O", "O", "O", "Ga", "Ga", "Ga", "Ga", "Ga", "Ga", "O", "O", "O", "O", "O", "O", "O", "O", "O", "Ga", "Ga", "Ga", "Ga", "Ga", "Ga", "O", "O", "O", "O", "O", "O", "O", "O", "O", "Ga", "Ga", "Ga", "Ga", "Ga", "Ga", "O", "O", "O", "O", "O", "O", "O", "O", "O", "Ga", "Ga", "Ga", "Ga", "Ga", "Ga", "O", "O", "O", "O", "O", "O", "O", "O", "O", "Ga", "Ga", "Ga", "Ga", "Ga", "O", "O", "O", "O", "Mg", "O", "Mg", "Mg", "O", "O", "O", "O", "B", "B", "B", "Mg", "B", "B", "Mg", "B", "O", "B", "B", "B", "B", "B", "B", "B", "Mg", "Mg", "Mg", "Mg", "Mg", "B", "B", "B", "B", "B", "B", "B", "B", "B", "B", "Mg", "Mg", "Mg", "Mg", "Mg", "B", "B", "B", "B", "B", "B", "B", "B", "B", "B", "Mg", "Mg", "Mg", "Mg", "Mg", "B", "B", "B", "B", "B", "B", "B", "B", "B", "B", "Mg", "Mg", "Mg", "Mg", "Mg", "B", "B", "B", "B", "B"], "cartesian_positions_angstrom": [[-2.448, 3.837, -15.607], [-6.972, 2.98, -15.524], [-5.405, 0.414, -15.45], [-0.975, 1.216, -15.413], [-3.954, -2.201, -15.364], [-1.619, 6.02, -15.354], [-4.56, 2.603, -15.345], [-3.063, 0.06, -15.237], [-6.057, -3.446, -15.052], [-0.06, 3.487, -15.024], [-3.569, 4.892, -14.87], [-0.684, -0.329, -14.797], [-5.086, -1.084, -14.748], [-2.102, 2.337, -14.71], [-6.564, 1.459, -14.661], [-0.189, 7.024, -13.926], [-2.961, 3.731, -13.933], [-6.114, -1.402, -13.638], [-7.37, 1.301, -13.208], [-5.916, 4.964, -13.092], [-2.234, 2.594, -13.074], [-2.666, 6.948, -12.67], [-5.814, -2.381, -12.541], [-5.136, 3.258, -12.476], [-5.306, 0.112, -12.458], [-0.239, 0.166, -12.026], [-7.232, 0.525, -12.061], [-4.566, -1.8, -11.92], [-1.823, 2.366, -11.795], [-4.498, 1.561, -11.451], [-2.116, -0.207, -11.366], [-6.744, -2.456, -11.322], [-2.301, 4.179, -11.217], [-1.887, 6.019, -11.15], [-6.637, 3.092, -11.078], [-4.228, 4.206, -11.021], [-2.892, 1.272, -10.563], [-0.074, 5.9, -10.463], [-4.936, 5.744, -10.271], [-5.127, 2.913, -9.823], [-2.411, 7.222, -9.754], [-7.461, -1.64, -9.748], [-0.966, 4.221, -9.533], [-1.018, 1.295, -9.116], [-3.294, 2.676, -9.108], [-5.73, -1.522, -9.08], [-3.366, 0.072, -9.061], [-6.074, 1.379, -9.047], [-3.46, 5.804, -8.953], [-0.759, 7.028, -8.9], [-5.762, 4.5, -8.893], [-2.498, 4.27, -8.163], [-5.048, 0.003, -8.13], [-0.016, 0.014, -8.097], [-2.525, 1.414, -7.645], [-7.444, 1.522, -7.478], [-4.98, 5.727, -7.465], [-1.717, 2.979, -6.878], [-6.568, -0.018, -6.831], [-1.728, 5.594, -6.812], [-4.257, 1.305, -6.8], [-1.547, -0.005, -6.792], [-3.976, 4.279, -6.76], [-6.743, -2.976, -6.746], [-4.249, -1.308, -6.749], [-6.688, 3.047, -6.719], [-0.032, 2.884, -5.898], [-2.493, -1.438, -5.907], [-4.959, 2.856, -5.878], [-4.971, -0.018, -5.283], [-7.469, -4.307, -5.268], [-2.499, 4.322, -5.304], [-3.236, -0.126, -4.518], [-0.774, 1.574, -4.523], [-3.457, 2.863, -4.532], [-5.723, 4.192, -4.51], [-3.256, 5.89, -4.537], [-5.971, -1.442, -4.52], [-0.762, 4.194, -4.54], [-5.749, 1.552, -4.532], [-0.975, 7.181, -4.536], [-2.492, 1.439, -3.657], [-4.984, -2.878, -3.657], [0.0, 5.755, -3.657], [0.0, 2.878, -3.064], [-2.492, -1.439, -3.064], [-4.984, 2.878, -3.064], [-6.72, 0.128, -2.24], [-1.736, 2.75, -2.24], [-6.498, -2.878, -2.24], [-1.736, 0.128, -2.24], [-4.228, -1.567, -2.24], [-1.513, 5.755, -2.24], [-4.228, 4.445, -2.24], [-6.72, 2.75, -2.24], [-4.005, 1.439, -2.24], [-4.984, 0.0, -1.417], [-7.476, -4.316, -1.417], [-2.492, 4.316, -1.417], [-2.492, 1.439, -0.823], [-4.984, 5.755, -0.823], [-7.476, 1.439, -0.823], [-0.757, 1.311, 0.0], [-5.741, -1.311, 0.0], [-0.979, 4.316, 0.0], [-3.249, 5.627, 0.0], [-0.757, 7.322, 0.0], [-3.471, 0.0, 0.0], [-5.741, 1.311, 0.0], [-3.249, 3.006, 0.0], [-5.963, 4.316, 0.0], [0.0, 2.878, 0.823], [-2.492, -1.439, 0.823], [-4.984, 2.878, 0.823], [-4.984, 0.0, 1.417], [-7.476, -4.316, 1.417], [-2.492, 4.316, 1.417], [-4.228, 1.567, 2.24], [-6.72, -0.128, 2.24], [-4.005, -1.439, 2.24], [-6.72, -2.75, 2.24], [-1.736, -0.128, 2.24], [-6.498, 2.878, 2.24], [-1.736, 5.884, 2.24], [-4.228, 4.188, 2.24], [-1.513, 2.878, 2.24], [-2.492, 1.439, 3.064], [-4.984, -2.878, 3.064], [0.0, 5.755, 3.064], [0.0, 2.878, 3.657], [-2.492, -1.439, 3.657], [-4.984, 2.878, 3.657], [-5.748, -1.593, 4.513], [-3.27, 0.126, 4.526], [-5.946, 1.454, 4.526], [-0.755, 7.08, 4.523], [-5.748, 4.435, 4.522], [-0.999, 1.458, 4.503], [-3.264, 2.758, 4.522], [-0.718, 4.448, 4.482], [-3.468, 5.749, 4.527], [-5.01, -0.025, 5.303], [-7.495, -4.284, 5.285], [-2.443, 4.314, 5.248], [-2.57, 1.449, 5.911], [-4.986, -2.931, 5.904], [0.06, 5.806, 5.898], [-1.704, 5.57, 6.668], [-1.558, 0.018, 6.729], [-6.479, 0.027, 6.738], [-1.756, 2.988, 6.731], [-4.243, -1.303, 6.752], [-6.739, -2.99, 6.759], [-4.102, 4.28, 6.862], [-6.718, 3.018, 6.875], [-4.229, 1.363, 6.887], [-2.474, 7.121, 7.377], [-7.481, -1.403, 7.488], [-5.021, 2.885, 7.865], [-2.535, 4.212, 8.078], [-0.083, 0.067, 8.108], [-4.958, 0.05, 8.154], [-3.259, 5.874, 8.798], [-1.086, 7.214, 8.877], [-0.763, 4.168, 8.891], [-6.0, -1.403, 8.959], [-0.812, 1.554, 9.069], [-5.78, 1.529, 9.132], [-3.379, -0.039, 9.233], [-3.493, 3.033, 9.256], [-6.014, 4.309, 9.305], [-4.983, -2.816, 9.551], [-0.133, 5.768, 9.568], [-2.517, 1.47, 10.098], [-2.597, 7.134, 10.227], [-7.493, -1.43, 10.33], [-1.702, 5.545, 11.015], [-1.581, -0.101, 11.192], [-4.116, -2.307, 11.141], [-1.688, 2.828, 11.189], [-5.425, 1.718, 11.18], [-6.497, -0.062, 11.267], [-3.192, 4.19, 11.249], [-6.949, 4.205, 11.259], [-7.258, 2.313, 11.338], [-6.749, -2.599, 11.767], [-3.714, 1.248, 11.78], [-5.126, 3.665, 11.918], [-0.843, 6.009, 12.037], [-1.927, -0.349, 12.556], [-6.901, -0.205, 12.599], [-4.19, -1.408, 12.89], [-3.264, 0.747, 13.004], [-6.691, -1.965, 13.04], [-1.517, 2.771, 13.112], [-4.683, 3.621, 13.223], [-3.308, 3.658, 13.294], [-1.649, 6.857, 13.427], [-0.525, 5.063, 13.491], [-4.069, 0.723, 14.559], [-7.113, -2.628, 14.583], [-5.585, 3.397, 14.686], [-2.615, 6.69, 14.802], [-1.112, 4.35, 14.904], [-1.656, 0.367, 14.941], [-6.189, -0.334, 14.986], [-0.1, 6.553, 15.215], [-4.673, 5.603, 15.243], [-3.171, 3.093, 15.226], [-6.756, 4.451, 15.354], [-5.205, 1.843, 15.357], [-3.778, -0.806, 15.394], [-0.775, 2.748, 15.454], [-2.302, 5.277, 15.669], [-1.681, 2.172, 16.874], [-3.203, 4.754, 16.983], [-6.12, 1.318, 16.848], [-4.688, -1.276, 16.859], [-0.176, 8.258, 16.837], [-5.294, 3.544, 17.227], [-6.796, -2.469, 17.195], [-2.304, 7.015, 17.248], [-0.785, 4.419, 17.275], [-3.774, 0.941, 17.175], [-2.892, 3.181, 17.641], [-4.423, 5.801, 17.629], [-7.342, 2.362, 17.571], [-5.875, -0.242, 17.559], [-1.398, 0.615, 17.55], [-3.808, 2.663, 19.017], [-5.327, 5.269, 19.012], [-0.798, 6.142, 18.998], [-6.792, -0.776, 18.995], [-2.313, 0.092, 18.985], [-7.406, 4.068, 19.334], [-1.412, 2.326, 19.364], [-4.422, -1.118, 19.343], [-2.913, 4.916, 19.365], [-5.897, 1.464, 19.334], [-5.024, 3.704, 19.714], [-6.528, -2.334, 19.728], [-2.023, 7.162, 19.694], [-0.511, 4.568, 19.721], [-3.522, 1.105, 19.705], [-5.932, 3.174, 21.102], [-7.43, -2.854, 21.159], [-2.954, 6.637, 21.092], [-1.401, 4.037, 21.154], [-4.444, 0.581, 21.128], [-2.049, 0.255, 21.44], [-3.51, 2.824, 21.444], [-6.527, -0.615, 21.49], [-5.036, 5.443, 21.444], [-0.523, 6.285, 21.441], [-7.146, 4.222, 21.849], [-1.137, 2.487, 21.914], [-4.164, -0.962, 21.825], [-2.601, 5.066, 21.805], [-5.636, 1.622, 21.826]]}, "structure_relaxed_in_r2scan": {"lattice_angstrom": [[0.0, 8.633, 0.0], [-7.476, -4.317, 0.0], [-1.128, 0.859, 38.754]], "species": ["B", "B", "B", "B", "B", "Mg", "Mg", "Mg", "Mg", "Mg", "B", "B", "B", "B", "B", "B", "B", "O", "B", "O", "B", "Mg", "B", "Mg", "Mg", "Mg", "O", "O", "O", "O", "O", "O", "Mg", "O", "O", "O", "Ga", "Ga", "Ga", "Ga", "Ga", "Ga", "O", "O", "O", "O", "O", "O", "O", "O", "O", "Ga", "Ga", "Ga", "Ga", "Ga", "Ga", "O", "O", "O", "O", "O", "O", "O", "O", "O", "Ga", "Ga", "Ga", "Ga", "Ga", "Ga", "O", "O", "O", "O", "O", "O", "O", "O", "O", "Ga", "Ga", "Ga", "Ga", "Ga", "Ga", "O", "O", "O", "O", "O", "O", "O", "O", "O", "Ga", "Ga", "Ga", "Ga", "Ga", "Ga", "O", "O", "O", "O", "O", "O", "O", "O", "O", "Ga", "Ga", "Ga", "Ga", "Ga", "Ga", "O", "O", "O", "O", "O", "O", "O", "O", "O", "Ga", "Ga", "Ga", "Ga", "Ga", "Ga", "O", "O", "O", "O", "O", "O", "O", "O", "O", "Ga", "Ga", "Ga", "Ga", "Ga", "Ga", "O", "O", "O", "O", "O", "O", "O", "O", "O", "Ga", "Ga", "Ga", "Ga", "Ga", "Ga", "O", "O", "O", "O", "O", "O", "O", "O", "O", "Ga", "Ga", "Ga", "Ga", "Ga", "O", "O", "O", "O", "Mg", "O", "Mg", "Mg", "O", "O", "O", "O", "B", "B", "B", "Mg", "B", "B", "Mg", "B", "O", "B", "B", "B", "B", "B", "B", "B", "Mg", "Mg", "Mg", "Mg", "Mg", "B", "B", "B", "B", "B", "B", "B", "B", "B", "B", "Mg", "Mg", "Mg", "Mg", "Mg", "B", "B", "B", "B", "B", "B", "B", "B", "B", "B", "Mg", "Mg", "Mg", "Mg", "Mg", "B", "B", "B", "B", "B", "B", "B", "B", "B", "B", "Mg", "Mg", "Mg", "Mg", "Mg", "B", "B", "B", "B", "B"], "cartesian_positions_angstrom": [[-2.35, 3.777, -15.533], [-6.868, 2.924, -15.429], [-5.272, 0.363, -15.411], [-0.876, 1.182, -15.429], [-3.869, -2.266, -15.312], [-1.542, 5.955, -15.285], [-4.449, 2.556, -15.278], [-2.936, 0.01, -15.19], [-5.969, -3.496, -15.018], [0.038, 3.47, -14.998], [-3.521, 4.808, -14.822], [-0.595, -0.315, -14.732], [-4.966, -1.133, -14.709], [-1.992, 2.282, -14.642], [-6.422, 1.384, -14.613], [-0.342, 7.096, -13.772], [-2.873, 3.728, -13.815], [-6.043, -1.403, -13.596], [-7.308, 1.332, -13.21], [-5.874, 4.98, -13.034], [-2.061, 2.596, -13.024], [-2.656, 6.949, -12.672], [-5.751, -2.359, -12.523], [-5.096, 3.272, -12.483], [-5.306, 0.172, -12.532], [-0.224, 0.222, -12.047], [-7.218, 0.538, -12.016], [-4.526, -1.791, -11.858], [-1.726, 2.331, -11.687], [-4.506, 1.562, -11.375], [-2.094, -0.218, -11.306], [-6.688, -2.467, -11.244], [-2.262, 4.186, -11.338], [-1.902, 6.015, -11.111], [-6.633, 3.136, -11.037], [-4.183, 4.188, -10.98], [-2.876, 1.274, -10.562], [-0.083, 5.934, -10.497], [-4.94, 5.728, -10.275], [-5.112, 2.894, -9.845], [-2.42, 7.229, -9.756], [-7.478, -1.623, -9.763], [-0.97, 4.237, -9.467], [-1.006, 1.323, -9.035], [-3.299, 2.66, -9.036], [-5.755, -1.545, -8.993], [-3.359, 0.079, -9.012], [-6.085, 1.38, -9.01], [-3.476, 5.818, -8.918], [-0.772, 7.039, -8.874], [-5.745, 4.481, -8.857], [-2.511, 4.264, -8.198], [-5.056, 0.005, -8.135], [-0.005, 0.008, -8.106], [-2.519, 1.415, -7.64], [-7.449, 1.517, -7.504], [-4.982, 5.743, -7.486], [-1.73, 2.99, -6.82], [-6.558, -0.001, -6.775], [-1.722, 5.592, -6.782], [-4.253, 1.295, -6.755], [-1.54, 0.002, -6.742], [-3.985, 4.294, -6.728], [-6.733, -2.989, -6.7], [-4.252, -1.306, -6.704], [-6.701, 3.034, -6.69], [-0.028, 2.884, -5.901], [-2.492, -1.446, -5.912], [-4.962, 2.862, -5.887], [-4.971, -0.012, -5.293], [-7.474, -4.306, -5.283], [-2.496, 4.315, -5.332], [-3.24, -0.13, -4.485], [-0.767, 1.574, -4.49], [-3.463, 2.87, -4.502], [-5.732, 4.188, -4.48], [-3.246, 5.882, -4.506], [-5.971, -1.433, -4.486], [-0.766, 4.189, -4.509], [-5.741, 1.555, -4.494], [-0.979, 7.186, -4.503], [-2.492, 1.439, -3.657], [-4.984, -2.878, -3.657], [0.0, 5.755, -3.657], [0.0, 2.878, -3.064], [-2.492, -1.439, -3.064], [-4.984, 2.878, -3.064], [-6.72, 0.128, -2.24], [-1.736, 2.75, -2.24], [-6.498, -2.878, -2.24], [-1.736, 0.128, -2.24], [-4.228, -1.567, -2.24], [-1.513, 5.755, -2.24], [-4.228, 4.445, -2.24], [-6.72, 2.75, -2.24], [-4.005, 1.439, -2.24], [-4.984, 0.0, -1.417], [-7.476, -4.316, -1.417], [-2.492, 4.316, -1.417], [-2.492, 1.439, -0.823], [-4.984, 5.755, -0.823], [-7.476, 1.439, -0.823], [-0.757, 1.311, 0.0], [-5.741, -1.311, 0.0], [-0.979, 4.316, 0.0], [-3.249, 5.627, 0.0], [-0.757, 7.322, 0.0], [-3.471, 0.0, 0.0], [-5.741, 1.311, 0.0], [-3.249, 3.006, 0.0], [-5.963, 4.316, 0.0], [0.0, 2.878, 0.823], [-2.492, -1.439, 0.823], [-4.984, 2.878, 0.823], [-4.984, 0.0, 1.417], [-7.476, -4.316, 1.417], [-2.492, 4.316, 1.417], [-4.228, 1.567, 2.24], [-6.72, -0.128, 2.24], [-4.005, -1.439, 2.24], [-6.72, -2.75, 2.24], [-1.736, -0.128, 2.24], [-6.498, 2.878, 2.24], [-1.736, 5.884, 2.24], [-4.228, 4.188, 2.24], [-1.513, 2.878, 2.24], [-2.492, 1.439, 3.064], [-4.984, -2.878, 3.064], [0.0, 5.755, 3.064], [0.0, 2.878, 3.657], [-2.492, -1.439, 3.657], [-4.984, 2.878, 3.657], [-5.739, -1.575, 4.467], [-3.27, 0.13, 4.486], [-5.958, 1.442, 4.482], [-0.749, 7.079, 4.473], [-5.742, 4.443, 4.472], [-0.989, 1.437, 4.463], [-3.255, 2.743, 4.473], [-0.745, 4.444, 4.449], [-3.473, 5.747, 4.473], [-5.003, -0.014, 5.315], [-7.48, -4.301, 5.309], [-2.474, 4.308, 5.269], [-2.553, 1.435, 5.915], [-4.98, -2.918, 5.903], [0.042, 5.79, 5.902], [-1.72, 5.596, 6.629], [-1.545, 0.004, 6.704], [-6.487, 0.003, 6.696], [-1.747, 2.987, 6.684], [-4.229, -1.31, 6.705], [-6.736, -2.994, 6.682], [-4.03, 4.272, 6.741], [-6.716, 3.021, 6.773], [-4.245, 1.351, 6.812], [-2.48, 7.136, 7.422], [-7.482, -1.44, 7.487], [-5.01, 2.921, 7.82], [-2.51, 4.226, 8.071], [-0.051, 0.027, 8.145], [-4.974, 0.048, 8.15], [-3.262, 5.846, 8.799], [-1.036, 7.166, 8.851], [-0.749, 4.179, 8.836], [-5.969, -1.437, 8.907], [-0.789, 1.565, 8.963], [-5.782, 1.551, 9.05], [-3.327, -0.067, 9.095], [-3.468, 2.985, 9.164], [-5.85, 4.272, 9.036], [-5.01, -2.846, 9.642], [-0.1, 5.724, 9.674], [-2.505, 1.469, 10.065], [-2.546, 7.158, 10.2], [-7.483, -1.46, 10.272], [-1.6, 5.615, 11.028], [-1.65, -0.025, 11.114], [-4.036, -2.255, 11.126], [-1.672, 2.843, 11.12], [-5.387, 2.013, 11.018], [-6.572, 0.048, 11.088], [-3.094, 4.272, 11.265], [-7.029, 4.244, 12.31], [-7.211, 2.484, 11.416], [-6.648, -2.608, 11.59], [-3.776, 1.369, 11.708], [-5.053, 3.834, 11.898], [-0.775, 6.124, 12.094], [-2.028, -0.2, 12.487], [-6.868, -0.182, 12.457], [-4.162, -1.332, 12.865], [-3.335, 0.842, 12.946], [-6.658, -1.892, 12.883], [-1.455, 2.819, 13.052], [-4.591, 3.711, 13.196], [-3.215, 3.708, 13.25], [-1.668, 7.076, 13.378], [-0.395, 5.008, 13.446], [-4.047, 0.818, 14.539], [-7.109, -2.578, 14.447], [-5.53, 3.475, 14.643], [-2.544, 6.804, 14.765], [-1.033, 4.41, 14.838], [-1.653, 0.469, 14.924], [-6.116, -0.284, 14.919], [-0.088, 6.6, 15.136], [-4.627, 5.678, 15.19], [-3.129, 3.148, 15.178], [-6.751, 4.505, 15.277], [-5.181, 1.908, 15.36], [-3.742, -0.716, 15.389], [-0.733, 2.798, 15.408], [-2.234, 5.357, 15.612], [-1.609, 2.254, 16.842], [-3.14, 4.835, 16.912], [-6.078, 1.402, 16.808], [-4.632, -1.188, 16.827], [-0.142, 8.33, 16.777], [-5.234, 3.63, 17.2], [-6.744, -2.388, 17.168], [-2.257, 7.094, 17.222], [-0.727, 4.486, 17.243], [-3.726, 1.026, 17.164], [-2.855, 3.25, 17.616], [-4.386, 5.873, 17.619], [-7.312, 2.435, 17.56], [-5.839, -0.174, 17.579], [-1.351, 0.692, 17.567], [-3.749, 2.752, 19.002], [-5.258, 5.367, 18.996], [-0.743, 6.234, 18.988], [-6.729, -0.686, 18.979], [-2.246, 0.18, 18.981], [-7.344, 4.148, 19.342], [-1.357, 2.412, 19.363], [-4.36, -1.038, 19.355], [-2.86, 5.002, 19.361], [-5.84, 1.546, 19.356], [-4.976, 3.783, 19.739], [-6.474, -2.259, 19.76], [-1.977, 7.231, 19.716], [-0.46, 4.654, 19.75], [-3.468, 1.18, 19.735], [-5.86, 3.27, 21.153], [-7.359, -2.771, 21.173], [-2.883, 6.716, 21.151], [-1.331, 4.135, 21.179], [-4.371, 0.661, 21.155], [-1.986, 0.334, 21.47], [-3.458, 2.901, 21.467], [-6.464, -0.536, 21.523], [-4.98, 5.505, 21.486], [-0.462, 6.368, 21.497], [-7.1, 4.306, 21.912], [-1.084, 2.593, 21.934], [-4.097, -0.884, 21.882], [-2.532, 5.155, 21.884], [-5.559, 1.707, 21.878]]}}], "notes_on_the_results": {"notes": ["in cells 1, 2 and 4 one or more of the contact's atoms have at least four O neighbours, as in their oxide, which the mixed layer's thickness can miss; the barrier is that of this reacted interface", "in cells 1, 2, 3 and 4 the two interfaces together hold much more O than the semiconductor's formula gives, as the search could add and remove atoms; a real contact with less O to draw on could have another barrier", "at electron barriers under 0.27 eV the Fermi level is inside r²SCAN's own conduction band, whose electrons may hold the barrier up", "in 2 of its 4 cells the two crystals have mixed, so the interface isn't abrupt: the barrier there is that of the mixed layer found, and not of the contact's own crystal and face, and the interface energy includes the heat of that reaction, as far as this thin cell and short search let it go", "the search could add or remove atoms at the chemical potentials given, as if from a reservoir, and the interface energy includes what that gained; had the two crystals been their only source, with pure elements left over, the same cells would give −0.31 J/m², or less if those elements reacted in turn"]}, "run_times": ["structure search with the learned potential PET-MAD, 4 runs (184 to 259 atoms): 950 to 1,725 s each on 16 vCPUs (AMD EPYC, Intel Xeon).", "r²SCAN relaxation in our DFT code, 4 runs (184 to 259 atoms): 291 to 1,247 s each on 16 vCPUs (Intel Xeon).", "r²SCAN single point in our DFT code (239 atoms): 889 s on 16 vCPUs (AMD EPYC).", "r²SCAN single point in our DFT code, 3 runs (184 to 259 atoms): 198 to 381 s each on 16 vCPUs (Intel Xeon)."]}